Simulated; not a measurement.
{"formula": "SrMo3O6(PO4)2", "space_group": "P2_1/m", "property": "infrared spectrum", "method": {"name": "r²SCAN+U (U = 2.7 eV on Mo), from the harmonic vibrations at Γ and the Born charges, with those charges from Berry phases, and with the electronic permittivity in HSE06", "program": "dft", "known_error": "In our tests of r²SCAN on 200 measured infrared and Raman lines of 41 crystals, half of the frequencies were within 1.6% and nine in ten within 7%, soft ones worst, but no intensity was compared with a measurement; none of those tests was on a magnet."}, "notes": ["In our tests HSE06's electronic permittivity was 5% below the measured one in MnO, and 7 to 25% below PBEsol+U's in four oxides.", "By symmetry, the optical modes are 37Ag + 23Bg, seen in Raman spectra alone; and 22Au + 35Bu, seen in infrared spectra alone.", "Only a few kinds of bond are examined in naming a mode's motion, so it may also stretch others.", "The lines are at their harmonic, transverse frequencies. Stability away from Γ wasn't calculated. Intensities are areas, averaged over directions and for a mole of the formula as it's written. A relative one has the largest as 100, and is null where symmetry forbids the line. Brackets give the direction of the field that is absorbed. Only the main shares of the kinetic energy are given.", "The remaining notes are on the crystal's structure and ground state.", "The gap in r²SCAN+U may be too narrow, but a U on Mo or W can also open a gap in a crystal that is really a metal.", "r²SCAN+U can choose the wrong magnetic order, or give one to a crystal that really has none.", "A U can give moments to a compound with one d electron that really has none, as it does the metal SrVO₃, and VO₂, whose ions really pair."], "caution": "The crystal's structure or ground state is in some doubt; see the notes after the results.", "values": {"infrared_active_lines": 57, "strongest_line_cm-1": 977, "its_intensity_km_per_mol": 3218, "total_intensity_km_per_mol": 20841, "highest_polar_longitudinal_frequency_cm-1": 1219, "lines": [{"frequency_cm-1": 44, "symmetry": "Bg", "relative_intensity": null, "raman_active": true, "kinetic_energy": "Sr 55%, O 28%, Mo 17%"}, {"frequency_cm-1": 62, "symmetry": "Bg", "relative_intensity": null, "raman_active": true, "kinetic_energy": "O 65%, Mo 28%"}, {"frequency_cm-1": 65, "symmetry": "Au (∥ b)", "relative_intensity": 1, "raman_active": false, "kinetic_energy": "Sr 41%, O 39%"}, {"frequency_cm-1": 79, "symmetry": "Ag", "relative_intensity": null, "raman_active": true, "kinetic_energy": "Mo 44%, O 27%, Sr 24%"}, {"frequency_cm-1": 83, "symmetry": "Au (∥ b)", "relative_intensity": 0, "raman_active": false, "kinetic_energy": "O 77%, Mo 22%"}, {"frequency_cm-1": 85, "symmetry": "Bg", "relative_intensity": null, "raman_active": true, "kinetic_energy": "O 67%, Mo 26%"}, {"frequency_cm-1": 90, "symmetry": "Bg", "relative_intensity": null, "raman_active": true, "kinetic_energy": "O 52%, Mo 38%"}, {"frequency_cm-1": 91, "symmetry": "Ag", "relative_intensity": null, "raman_active": true, "kinetic_energy": "Mo 42%, Sr 33%, O 23%"}, {"frequency_cm-1": 103, "symmetry": "Bg", "relative_intensity": null, "raman_active": true, "kinetic_energy": "O 87%"}, {"frequency_cm-1": 103, "symmetry": "Au (∥ b)", "relative_intensity": 0, "raman_active": false, "kinetic_energy": "O 62%, Mo 33%"}, {"frequency_cm-1": 108, "symmetry": "Bu (⊥ b)", "relative_intensity": 0, "raman_active": false, "kinetic_energy": "O 46%, Mo 43%"}, {"frequency_cm-1": 109, "symmetry": "Ag", "relative_intensity": null, "raman_active": true, "kinetic_energy": "Mo 47%, O 35%"}, {"frequency_cm-1": 111, "symmetry": "Au (∥ b)", "relative_intensity": 1, "raman_active": false, "kinetic_energy": "O 45%, Sr 32%, Mo 16%"}, {"frequency_cm-1": 119, "symmetry": "Bu (⊥ b)", "relative_intensity": 2, "raman_active": false, "kinetic_energy": "Mo 49%, O 25%, Sr 22%"}, {"frequency_cm-1": 123, "symmetry": "Bg", "relative_intensity": null, "raman_active": true, "kinetic_energy": "O 71%"}, {"frequency_cm-1": 127, "symmetry": "Ag", "relative_intensity": null, "raman_active": true, "kinetic_energy": "Mo 42%, O 38%"}, {"frequency_cm-1": 129, "symmetry": "Bu (⊥ b)", "relative_intensity": 4, "raman_active": false, "kinetic_energy": "Sr 60%, O 26%"}, {"frequency_cm-1": 129, "symmetry": "Au (∥ b)", "relative_intensity": 0, "raman_active": false, "kinetic_energy": "O 88%"}, {"frequency_cm-1": 132, "symmetry": "Ag", "relative_intensity": null, "raman_active": true, "kinetic_energy": "Sr 50%, O 31%, Mo 18%"}, {"frequency_cm-1": 139, "symmetry": "Bg", "relative_intensity": null, "raman_active": true, "kinetic_energy": "O 55%, Sr 29%"}, {"frequency_cm-1": 141, "symmetry": "Ag", "relative_intensity": null, "raman_active": true, "kinetic_energy": "Sr 41%, Mo 33%, O 21%"}, {"frequency_cm-1": 149, "symmetry": "Bu (⊥ b)", "relative_intensity": 4, "raman_active": false, "kinetic_energy": "Sr 46%, Mo 31%, O 19%"}, {"frequency_cm-1": 170, "symmetry": "Bu (⊥ b)", "relative_intensity": 4, "raman_active": false, "kinetic_energy": "O 52%, Sr 31%"}, {"frequency_cm-1": 171, "symmetry": "Bg", "relative_intensity": null, "raman_active": true, "kinetic_energy": "O 93%"}, {"frequency_cm-1": 173, "symmetry": "Au (∥ b)", "relative_intensity": 0, "raman_active": false, "kinetic_energy": "O 94%"}, {"frequency_cm-1": 176, "symmetry": "Au (∥ b)", "relative_intensity": 0, "raman_active": false, "kinetic_energy": "O 76%, Mo 20%"}, {"frequency_cm-1": 180, "symmetry": "Ag", "relative_intensity": null, "raman_active": true, "kinetic_energy": "O 51%, Mo 32%"}, {"frequency_cm-1": 193, "symmetry": "Bu (⊥ b)", "relative_intensity": 0, "raman_active": false, "kinetic_energy": "O 64%, Mo 27%"}, {"frequency_cm-1": 195, "symmetry": "Ag", "relative_intensity": null, "raman_active": true, "kinetic_energy": "O 68%"}, {"frequency_cm-1": 207, "symmetry": "Ag", "relative_intensity": null, "raman_active": true, "kinetic_energy": "O 64%, Mo 17%"}, {"frequency_cm-1": 208, "symmetry": "Bg", "relative_intensity": null, "raman_active": true, "kinetic_energy": "O 81%, Mo 19%"}, {"frequency_cm-1": 210, "symmetry": "Bu (⊥ b)", "relative_intensity": 3, "raman_active": false, "kinetic_energy": "O 69%, Mo 27%"}, {"frequency_cm-1": 210, "symmetry": "Au (∥ b)", "relative_intensity": 4, "raman_active": false, "kinetic_energy": "O 84%"}, {"frequency_cm-1": 219, "symmetry": "Ag", "relative_intensity": null, "raman_active": true, "kinetic_energy": "O 71%"}, {"frequency_cm-1": 221, "symmetry": "Ag", "relative_intensity": null, "raman_active": true, "kinetic_energy": "O 67%, Mo 30%"}, {"frequency_cm-1": 229, "symmetry": "Bu (⊥ b)", "relative_intensity": 6, "raman_active": false, "kinetic_energy": "O 59%, Mo 35%"}, {"frequency_cm-1": 229, "symmetry": "Bg", "relative_intensity": null, "raman_active": true, "kinetic_energy": "O 87%"}, {"frequency_cm-1": 233, "symmetry": "Bu (⊥ b)", "relative_intensity": 24, "raman_active": false, "kinetic_energy": "O 61%, Mo 36%"}, {"frequency_cm-1": 239, "symmetry": "Ag", "relative_intensity": null, "raman_active": true, "kinetic_energy": "O 60%, Mo 33%"}, {"frequency_cm-1": 241, "symmetry": "Au (∥ b)", "relative_intensity": 1, "raman_active": false, "kinetic_energy": "O 93%"}, {"frequency_cm-1": 242, "symmetry": "Bu (⊥ b)", "relative_intensity": 2, "raman_active": false, "kinetic_energy": "O 85%"}, {"frequency_cm-1": 247, "symmetry": "Bg", "relative_intensity": null, "raman_active": true, "kinetic_energy": "O 89%"}, {"frequency_cm-1": 252, "symmetry": "Au (∥ b)", "relative_intensity": 0, "raman_active": false, "kinetic_energy": "O 80%"}, {"frequency_cm-1": 257, "symmetry": "Ag", "relative_intensity": null, "raman_active": true, "kinetic_energy": "O 70%, Mo 27%"}, {"frequency_cm-1": 261, "symmetry": "Ag", "relative_intensity": null, "raman_active": true, "kinetic_energy": "O 84%"}, {"frequency_cm-1": 270, "symmetry": "Bu (⊥ b)", "relative_intensity": 12, "raman_active": false, "kinetic_energy": "O 73%, Mo 22%"}, {"frequency_cm-1": 272, "symmetry": "Ag", "relative_intensity": null, "raman_active": true, "kinetic_energy": "O 69%, Mo 28%"}, {"frequency_cm-1": 275, "symmetry": "Bu (⊥ b)", "relative_intensity": 8, "raman_active": false, "kinetic_energy": "O 57%, Mo 34%"}, {"frequency_cm-1": 277, "symmetry": "Au (∥ b)", "relative_intensity": 5, "raman_active": false, "kinetic_energy": "O 78%, Mo 20%"}, {"frequency_cm-1": 284, "symmetry": "Bg", "relative_intensity": null, "raman_active": true, "kinetic_energy": "O 80%, Mo 19%"}, {"frequency_cm-1": 285, "symmetry": "Bu (⊥ b)", "relative_intensity": 1, "raman_active": false, "kinetic_energy": "O 75%, Mo 20%"}, {"frequency_cm-1": 291, "symmetry": "Au (∥ b)", "relative_intensity": 0, "raman_active": false, "kinetic_energy": "O 96%"}, {"frequency_cm-1": 298, "symmetry": "Bu (⊥ b)", "relative_intensity": 3, "raman_active": false, "kinetic_energy": "O 72%, P 20%"}, {"frequency_cm-1": 301, "symmetry": "Bg", "relative_intensity": null, "raman_active": true, "kinetic_energy": "O 96%"}, {"frequency_cm-1": 304, "symmetry": "Ag", "relative_intensity": null, "raman_active": true, "kinetic_energy": "O 80%"}, {"frequency_cm-1": 314, "symmetry": "Bu (⊥ b)", "relative_intensity": 5, "raman_active": false, "kinetic_energy": "O 80%"}, {"frequency_cm-1": 318, "symmetry": "Ag", "relative_intensity": null, "raman_active": true, "kinetic_energy": "O 62%, Mo 23%, P 15%"}, {"frequency_cm-1": 318, "symmetry": "Au (∥ b)", "relative_intensity": 0, "raman_active": false, "kinetic_energy": "O 97%"}, {"frequency_cm-1": 335, "symmetry": "Bg", "relative_intensity": null, "raman_active": true, "kinetic_energy": "O 89%"}, {"frequency_cm-1": 336, "symmetry": "Ag", "relative_intensity": null, "raman_active": true, "kinetic_energy": "O 80%, Mo 15%"}, {"frequency_cm-1": 347, "symmetry": "Bu (⊥ b)", "relative_intensity": 1, "raman_active": false, "kinetic_energy": "O 63%, Mo 34%"}, {"frequency_cm-1": 361, "symmetry": "Bg", "relative_intensity": null, "raman_active": true, "kinetic_energy": "O 82%, Mo 18%"}, {"frequency_cm-1": 362, "symmetry": "Bu (⊥ b)", "relative_intensity": 2, "raman_active": false, "kinetic_energy": "O 75%, Mo 20%"}, {"frequency_cm-1": 362, "symmetry": "Au (∥ b)", "relative_intensity": 21, "raman_active": false, "kinetic_energy": "O 84%, Mo 16%"}, {"frequency_cm-1": 373, "symmetry": "Au (∥ b)", "relative_intensity": 2, "raman_active": false, "kinetic_energy": "O 79%, Mo 19%"}, {"frequency_cm-1": 379, "symmetry": "Ag", "relative_intensity": null, "raman_active": true, "kinetic_energy": "O 65%, Mo 31%"}, {"frequency_cm-1": 388, "symmetry": "Bg", "relative_intensity": null, "raman_active": true, "kinetic_energy": "O 75%, Mo 22%"}, {"frequency_cm-1": 395, "symmetry": "Au (∥ b)", "relative_intensity": 1, "raman_active": false, "kinetic_energy": "O 91%"}, {"frequency_cm-1": 404, "symmetry": "Bg", "relative_intensity": null, "raman_active": true, "kinetic_energy": "O 93%"}, {"frequency_cm-1": 420, "symmetry": "Au (∥ b)", "relative_intensity": 22, "raman_active": false, "kinetic_energy": "O 87%"}, {"frequency_cm-1": 424, "symmetry": "Bg", "relative_intensity": null, "raman_active": true, "kinetic_energy": "O 92%"}, {"frequency_cm-1": 465, "symmetry": "Bu (⊥ b)", "relative_intensity": 7, "raman_active": false, "kinetic_energy": "O 98%"}, {"frequency_cm-1": 468, "symmetry": "Ag", "relative_intensity": null, "raman_active": true, "kinetic_energy": "O 97%"}, {"frequency_cm-1": 474, "symmetry": "Bu (⊥ b)", "relative_intensity": 2, "raman_active": false, "kinetic_energy": "O 96%"}, {"frequency_cm-1": 484, "symmetry": "Ag", "relative_intensity": null, "raman_active": true, "kinetic_energy": "O 98%"}, {"frequency_cm-1": 513, "symmetry": "Ag", "relative_intensity": null, "raman_active": true, "kinetic_energy": "O 77%, Mo 20%"}, {"frequency_cm-1": 514, "symmetry": "Bu (⊥ b)", "relative_intensity": 12, "raman_active": false, "kinetic_energy": "O 80%, Mo 18%"}, {"frequency_cm-1": 528, "symmetry": "Bg", "relative_intensity": null, "raman_active": true, "kinetic_energy": "O 56%, P 36%"}, {"frequency_cm-1": 529, "symmetry": "Au (∥ b)", "relative_intensity": 0, "raman_active": false, "kinetic_energy": "O 55%, P 38%"}, {"frequency_cm-1": 542, "symmetry": "Au (∥ b)", "relative_intensity": 0, "raman_active": false, "kinetic_energy": "O 61%, P 33%"}, {"frequency_cm-1": 552, "symmetry": "Bg", "relative_intensity": null, "raman_active": true, "kinetic_energy": "O 62%, P 31%"}, {"frequency_cm-1": 558, "symmetry": "Bu (⊥ b)", "relative_intensity": 1, "raman_active": false, "kinetic_energy": "O 56%, P 36%"}, {"frequency_cm-1": 563, "symmetry": "Ag", "relative_intensity": null, "raman_active": true, "kinetic_energy": "O 59%, P 34%"}, {"frequency_cm-1": 582, "symmetry": "Bu (⊥ b)", "relative_intensity": 6, "raman_active": false, "kinetic_energy": "O 71%, P 28%"}, {"frequency_cm-1": 589, "symmetry": "Ag", "relative_intensity": null, "raman_active": true, "kinetic_energy": "O 73%, P 26%"}, {"frequency_cm-1": 636, "symmetry": "Ag", "relative_intensity": null, "raman_active": true, "kinetic_energy": "O 68%, P 29%"}, {"frequency_cm-1": 642, "symmetry": "Bu (⊥ b)", "relative_intensity": 7, "raman_active": false, "kinetic_energy": "O 74%, P 23%"}, {"frequency_cm-1": 654, "symmetry": "Bu (⊥ b)", "relative_intensity": 8, "raman_active": false, "kinetic_energy": "O 68%, P 31%"}, {"frequency_cm-1": 657, "symmetry": "Ag", "relative_intensity": null, "raman_active": true, "kinetic_energy": "O 71%, P 27%"}, {"frequency_cm-1": 684, "symmetry": "Ag", "relative_intensity": null, "raman_active": true, "kinetic_energy": "O 87%"}, {"frequency_cm-1": 698, "symmetry": "Bu (⊥ b)", "relative_intensity": 70, "raman_active": false, "kinetic_energy": "O 83%"}, {"frequency_cm-1": 798, "symmetry": "Ag", "relative_intensity": null, "raman_active": true, "kinetic_energy": "O 87%"}, {"frequency_cm-1": 827, "symmetry": "Bu (⊥ b)", "relative_intensity": 29, "raman_active": false, "kinetic_energy": "O 87%"}, {"frequency_cm-1": 905, "symmetry": "Au (∥ b)", "relative_intensity": 24, "raman_active": false, "kinetic_energy": "O 79%, Mo 21%"}, {"frequency_cm-1": 907, "symmetry": "Bg", "relative_intensity": null, "raman_active": true, "kinetic_energy": "O 79%, Mo 21%"}, {"frequency_cm-1": 932, "symmetry": "Ag", "relative_intensity": null, "raman_active": true, "kinetic_energy": "O 89%"}, {"frequency_cm-1": 936, "symmetry": "Bu (⊥ b)", "relative_intensity": 2, "raman_active": false, "kinetic_energy": "O 87%"}, {"frequency_cm-1": 958, "symmetry": "Bu (⊥ b)", "relative_intensity": 24, "raman_active": false, "kinetic_energy": "O 85%"}, {"frequency_cm-1": 964, "symmetry": "Ag", "relative_intensity": null, "raman_active": true, "kinetic_energy": "O 87%"}, {"frequency_cm-1": 967, "symmetry": "Au (∥ b)", "relative_intensity": 20, "raman_active": false, "kinetic_energy": "O 60%, P 40%", "motion": "stretches P–O"}, {"frequency_cm-1": 967, "symmetry": "Bg", "relative_intensity": null, "raman_active": true, "kinetic_energy": "O 60%, P 40%", "motion": "stretches P–O"}, {"frequency_cm-1": 977, "symmetry": "Au (∥ b)", "relative_intensity": 100, "raman_active": false, "kinetic_energy": "O 61%, P 39%", "motion": "stretches P–O"}, {"frequency_cm-1": 979, "symmetry": "Bu (⊥ b)", "relative_intensity": 31, "raman_active": false, "kinetic_energy": "O 86%"}, {"frequency_cm-1": 980, "symmetry": "Bg", "relative_intensity": null, "raman_active": true, "kinetic_energy": "O 60%, P 40%", "motion": "stretches P–O"}, {"frequency_cm-1": 988, "symmetry": "Ag", "relative_intensity": null, "raman_active": true, "kinetic_energy": "O 84%"}, {"frequency_cm-1": 1015, "symmetry": "Bu (⊥ b)", "relative_intensity": 0, "raman_active": false, "kinetic_energy": "O 94%", "motion": "stretches P–O"}, {"frequency_cm-1": 1021, "symmetry": "Ag", "relative_intensity": null, "raman_active": true, "kinetic_energy": "O 81%, P 18%", "motion": "stretches P–O"}, {"frequency_cm-1": 1027, "symmetry": "Bu (⊥ b)", "relative_intensity": 71, "raman_active": false, "kinetic_energy": "O 80%, P 19%", "motion": "stretches P–O"}, {"frequency_cm-1": 1031, "symmetry": "Ag", "relative_intensity": null, "raman_active": true, "kinetic_energy": "O 88%", "motion": "stretches P–O"}, {"frequency_cm-1": 1053, "symmetry": "Ag", "relative_intensity": null, "raman_active": true, "kinetic_energy": "O 65%, P 33%", "motion": "stretches P–O"}, {"frequency_cm-1": 1055, "symmetry": "Bu (⊥ b)", "relative_intensity": 18, "raman_active": false, "kinetic_energy": "O 76%, P 23%", "motion": "stretches P–O"}, {"frequency_cm-1": 1062, "symmetry": "Ag", "relative_intensity": null, "raman_active": true, "kinetic_energy": "O 86%", "motion": "stretches P–O"}, {"frequency_cm-1": 1080, "symmetry": "Bu (⊥ b)", "relative_intensity": 21, "raman_active": false, "kinetic_energy": "O 74%, P 25%", "motion": "stretches P–O"}, {"frequency_cm-1": 1114, "symmetry": "Ag", "relative_intensity": null, "raman_active": true, "kinetic_energy": "O 69%, P 30%", "motion": "stretches P–O"}, {"frequency_cm-1": 1120, "symmetry": "Bu (⊥ b)", "relative_intensity": 5, "raman_active": false, "kinetic_energy": "O 69%, P 30%", "motion": "stretches P–O"}, {"frequency_cm-1": 1156, "symmetry": "Ag", "relative_intensity": null, "raman_active": true, "kinetic_energy": "O 68%, P 31%", "motion": "stretches P–O"}, {"frequency_cm-1": 1164, "symmetry": "Bu (⊥ b)", "relative_intensity": 43, "raman_active": false, "kinetic_energy": "O 69%, P 30%", "motion": "stretches P–O"}]}, "structure": {"cell": {"a": 8.36, "b": 6.441, "c": 10.668, "beta": 112.74}, "sites": [["Sr", "2e", 0.0111, 0.25, 0.2471], ["Mo", "2e", 0.3352, 0.25, 0.8766], ["Mo", "2e", 0.748, 0.25, 0.5126], ["Mo", "2e", 0.7613, 0.25, 0.8337], ["P", "2e", 0.3431, 0.25, 0.5612], ["P", "2e", 0.3785, 0.25, 0.1998], ["O", "2e", 0.2742, 0.25, 0.6739], ["O", "2e", 0.4377, 0.25, 0.0805], ["O", "2e", 0.5349, 0.25, 0.3331], ["O", "2e", 0.5412, 0.25, 0.6149], ["O", "2e", 0.5589, 0.25, 0.8848], ["O", "2e", 0.8717, 0.25, 0.7029], ["O", "2e", 0.8944, 0.25, 0.4392], ["O", "2e", 0.9289, 0.25, 0.9854], ["O", "4f", 0.2154, 0.0269, 0.861], ["O", "4f", 0.2594, 0.0637, 0.1921], ["O", "4f", 0.2648, 0.0633, 0.4664]], "relaxed_in": "r²SCAN+U (U = 2.7 eV on Mo)", "starting_structure": "a measured one from the Crystallography Open Database"}, "ground_state": {"method": "r²SCAN+U", "program": "dft", "energy_above_hull_meV_per_atom": 1, "magnetic_order": "ferrimagnetic"}, "notes_on_the_results": {"notes": ["The Born charges, as means over directions and each element's atoms, are 3.10 for Sr, 5.13 for Mo, 4.32 for P and −1.94 for O. A line's dipole needn't follow from the mean Born charges, since their principal values run from 3.71 to 6.92 for Mo, from 3.42 to 5.47 for P and from −5.16 to −0.50 for O.", "The remaining notes are on the crystal's structure and ground state.", "Its opposed Mo moments are equal, as in an antiferromagnet, and it counts as ferrimagnetic only because no symmetry relates their sites.", "A U works against bonds between atoms of Mo or W, and favours moments in their place. In this crystal, atoms of Mo or W have moments, and their polyhedra share edges or faces. Not all such neighbours really bond. But if these do, their moments, their couplings and the gap may be false, and a form with shorter bonds may be more stable. An oxide may also seem much more stable than it is: of 36 with such moments, the U lowered the energy above the hull in 28, and by over 100 meV per atom in 11."]}, "run_times": {"this_property": ["r²SCAN+U finite-difference Γ-point phonons with their ground state (40 atoms, 36 k-points, spin-polarised): 1.8 h on 16 vCPUs (AMD EPYC).", "r²SCAN+U single point with Berry-phase polarisation, 75 runs (40 atoms, 60 k-points, spin-polarised): 2.9 to 8.3 min each on 16 vCPUs (AMD EPYC), summing to 7.0 h.", "HSE06 single point (40 atoms, 12 k-points, spin-polarised): 4.9 min on 16 vCPUs (AMD EPYC).", "HSE06 DFPT permittivity and Born charges with their ground state (40 atoms, 12 k-points, spin-polarised): 63 min on 32 vCPUs (AMD EPYC).", "Together these used 175 vCPU-hours."]}}